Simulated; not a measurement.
{"formula": "PrCuGe2", "space_group": "Cmcm", "property": "Seebeck coefficient against doping and temperature", "of": {"carriers": "holes"}, "method": {"name": "Boltzmann equation at a constant relaxation time, on HSE06's bands without spin–orbit coupling, as our own script fitted them to its levels and r²SCAN's", "program": "Our DFT code and BoltzTraP2 26.3.1", "known_error": "In our tests on five undoped semimetals at 300 K, it had the wrong sign in two, and missed the measured coefficients by 8 to 79 μV/K, while it gave another, Fe₂VAl, a false gap of about 1 eV. In later tests with our DFT code on ScAs and WSi₂, whose bands overlap by over 1 eV, it had the right signs, and missed their small coefficients by up to 7 μV/K. Our only test on a doped crystal whose bands overlap by over 0.1 eV in r²SCAN was Cu₃SbSe₄, which is really a semiconductor, and there it missed measured coefficients by up to 370 μV/K. Those tests were with spin–orbit coupling."}, "notes": ["Each mass is that of one parabolic band with as many holes and the same conductivity or Seebeck coefficient. Those are of the holes alone, and count the undoped crystal's own among them.", "The values without an axis are for grains of all orientations side by side.", "While one sign of carrier conducts, the coefficient depends on how the relaxation time changes with energy, and not on its length. The second set of values has scattering in proportion to the density of states, which in doped crystals missed measurements by more, nearly always falling short, and sometimes had the wrong sign. Among undoped semimetals it had the measured sign in CoSi, NbP, NbAs, TaAs and ScAs, but on r²SCAN's bands not in Fe₂VAl.", "Doping only moves the Fermi level in the static crystal's bands, which is crude at 10²¹ per cm³. Phonon drag and polarons are left out, and whether the crystal can be so doped or so heated isn't calculated.", "The remaining notes are on the crystal's structure and ground state.", "Pr is calculated as trivalent, with its 4f electrons held in the core, so their moment and levels are left out. Its PAW file is pslibrary's, regenerated with an added f projector that was set by agreement with VASP."], "caution": "Some of these results are doubtful; see the notes after them.", "structure": {"cell": {"a": 4.304, "b": 17.265, "c": 4.211}, "sites": [["Pr", "4c", 0, 0.1046, 0.25], ["Cu", "4c", 0, 0.3233, 0.25], ["Ge", "4c", 0, 0.4608, 0.25], ["Ge", "4c", 0, 0.751, 0.25]], "relaxed_in": "r²SCAN", "starting_structure": "a calculated one from the Materials Project"}, "values": {"seebeck_coefficient_microvolt_per_K": null}, "ground_state": {"method": "r²SCAN", "program": "our DFT code", "energy_above_hull_meV_per_atom": 0, "magnetic_order_without_4f_moments": "none"}, "notes_on_the_results": {"notes": ["The interpolation misses further points by about 35 meV, which is more than our check allows. So the figures are only a guide, and aren't counted as this crystal's values.", "The bands are r²SCAN's, corrected by a fit to HSE06's own levels at 94 k-points. Near the edges the fit misses a point that is left out of it by about 18 meV, on average.", "The bands have an overlap of 0.80 eV, against an overlap of 0.69 eV in r²SCAN. A narrow gap or an overlap can change much with the method, and these results with it. The 4f electrons of Pr are held in the core. That leaves out their moments, which would scatter the carriers, and their levels, which may lie in the gap and trap them.", "Within 0.3 eV of their top, the valence bands have maxima at a point near k = (0, 0, 0.2) (2 valleys), at a point near k = (0.2, 0.96, 0.19) (4 valleys, 0.23 eV lower) and at a point near k = (0.13, 0.99, 0.1) (4 valleys, 0.24 eV lower). Here k is in the reciprocal axes of the conventional cell. Valleys with a barrier of under 15 meV between them count as one.", "These bands leave out spin–orbit coupling, which our DFT code can't give with the PAW files that we made to hold 4f in the core. It would change the coefficient wherever it splits or moves a band's edge. In VASP's r²SCAN, the bands have an overlap of 0.69 eV with it, and an overlap of 0.88 eV without.", "BoltzTraP2 interpolated the bands from 782 k-points that symmetry leaves distinct, and misses further points in and around the overlap by about 35 meV.", "If the real crystal has a gap, even HSE06 may leave it too narrow or closed, since the structure was relaxed without one, which can move the bonds that set it.", "The undoped crystal's own electrons and holes change the coefficient by 10 μV/K or more up to 10²¹ per cm³ at 300 K, up to 10²¹ at 600 K and up to 10²¹ at 900 K, and the second set's often at heavier doping and lower temperature too. Those values, of which some even have their sign reversed, hang on the overlap, and on giving electrons and holes the same relaxation time.", "The undoped values hang on the overlap, and the coefficient above all on the assumption that electrons and holes have the same relaxation time.", "No doping that was calculated gives the coefficient the carriers' own sign, so they have no power factor."]}, "run_times": {"this_property": ["Our DFT code, r²SCAN single point with band energies, 6 runs (8 atoms, 320 k-points): from 21 s (bands at 18 k-points) to 53 s (bands at 120 k-points) on 4 vCPUs (Intel Xeon), summing to 3.5 min.", "Our DFT code, r²SCAN single point with band energies, 4 runs (8 atoms, 320 k-points): from 8 s (bands at 133 k-points) to 11 s (bands at 130 k-points) on 16 vCPUs, summing to 37 s.", "Gaussian-process model of a hybrid's correction to the bands, 5 runs: 1 to 2 s each on 4 vCPUs (AMD EPYC), summing to 6 s.", "Our DFT code, HSE06 single point with band energies, 4 runs (8 atoms, 60 k-points, light settings): from 1.9 min to 2.8 min (both of those: bands at 18 k-points) on 16 vCPUs, summing to 9.1 min.", "BoltzTraP2, band interpolation and Boltzmann transport (8 atoms, 10 bands, 782 irreducible k-points): 30 s on 4 vCPUs (AMD EPYC).", "BoltzTraP2, band interpolation and search for valleys (8 atoms, 10 bands, 782 irreducible k-points): 25 s on 4 vCPUs (AMD EPYC).", "Together these used 2.9 vCPU-hours."]}}